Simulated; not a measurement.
{"formula": "Tl2CeNp2S6", "space_group": "C2/m", "property": "Mössbauer parameters", "of": {"nucleus": "237Np"}, "method": {"name": "r²SCAN+rVV10", "program": "dft", "known_error": "In our tests its isomer shifts missed 6 measured ones by 6 mm/s on average, of a range of 92."}, "notes": ["The parameters are for atoms at rest. They are calculated with harder PAW data than usual. Velocities are for the γ ray of 59.54 keV. The coupling is eQVzz, for the ground level's tabulated quadrupole moment Q of +3886 mb (Stone, IAEA, INDC(NDS)-0833, 2021).", "The isomer shift is against NpAl₂, from the density at the nucleus by a straight line that is fitted to the measured shifts of 6 sites. So few sites, of which only one is in a metal, make the known error itself unsure. The one of Np(VI) was missed by 16 mm/s when it was left out of the fit. We haven't compared this nucleus's calculated couplings with measured ones.", "Spin–orbit coupling is left out, which can move the gradients at and beside Tl, Ce and Np. In our tests it moved some heavy elements' by next to nothing, and Bi's in Bi₂Se₃ by over half.", "The gradients are those of the magnetic state, whose order, uneven filling of the orbitals or slight distortion can give a site a gradient or an asymmetry that the structure's symmetry forbids.", "The remaining notes are on the crystal's structure and ground state.", "r²SCAN leaves the 4f electron of trivalent Ce at the Fermi level, which can make an insulator a metal. A partly filled 4f shell has several states in r²SCAN, and a calculation can end in one that is up to 0.1 eV per atom above the lowest.", "A partly filled 5f shell has several states in r²SCAN, and a calculation can end in one that is up to 0.1 eV per atom above the lowest, with another gap and another ranking of the magnetic orders.", "The ground state's moments on neptunium are the spins alone, without the orbital moments that spin–orbit coupling brings. The real moments on neptunium, and their order, may be quite different, or they may vanish.", "r²SCAN puts the filled 5f levels of neptunium too high and the empty ones too low, so the real gap may be much wider than r²SCAN's.", "With spin–orbit coupling a gap in r²SCAN+rVV10 is usually too narrow, so it needn't be nearer the real one than the gap without.", "r²SCAN+rVV10 can choose the wrong magnetic order, or give one to a crystal that really has none."], "caution": "The crystal's structure or ground state is in some doubt; see the notes after the results.", "values": {"sites": {"Np": {"isomer_shift_mm_per_s": 13, "quadrupole_coupling_mm_per_s": null}}}, "structure": {"cell": {"a": 7.071, "b": 12.246, "c": 7.745, "beta": 107.69}, "sites": [["Tl", "4g", 0, 0.1676, 0], ["Ce", "2c", 0, 0, 0.5], ["Np", "4h", 0, 0.3342, 0.5], ["S", "4i", 0.265, 0, 0.3005], ["S", "8j", 0.2317, 0.168, 0.6982]], "relaxed_in": "r²SCAN+rVV10", "starting_structure": "a calculated one from the Alexandria database"}, "ground_state": {"method": "r²SCAN+rVV10", "program": "dft", "energy_above_hull_meV_per_atom": 67, "magnetic_order": "ferromagnetic", "kind_of_order_is_decided_in_this_method": false}, "notes_on_the_results": {"notes": ["At Np the calculation gives a quadrupole coupling eQVzz of +37.06 mm/s, from Vzz = +18.9 at 60° to its shortest bond (to S) and η = 0.11, with Vzz in 10²¹ V/m².", "No quadrupole coupling is given as a value, since the f shell may be partly filled, and this calculation can't be relied on for which of its orbitals are filled.", "No hyperfine field is given, since at Np it usually comes mostly from the 5f electrons' orbital moment, which needs spin–orbit coupling.", "The remaining notes are on the crystal's structure and ground state.", "The magnetic order is undecided, since the lowest states are too close to rank with confidence."]}, "run_times": {"this_property": ["r²SCAN+rVV10 single point with electric field gradients (11 atoms, 288 k-points, spin-polarised, 800 eV cutoff): 8.6 min on 16 vCPUs (Intel Xeon)."]}}